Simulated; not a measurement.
{"formula": "NbFeSb", "space_group": "F-43m", "property": "the elastic constants, and the bulk, shear and Young's moduli", "method": {"name": "small strains, starting from the crystal as relaxed in revPBE", "program": "our DFT code", "run_in": "revPBE", "as_run": ["Our DFT code strained the relaxed crystal, in revPBE."], "in_general": "The cell is strained slightly along each independent direction, its atoms are relaxed, and the elastic constants are read from the stresses, in the ground state's own method and magnetic order. The moduli are Hill's means for a dense polycrystal at 0 K. They say how a perfect crystal gives at first, and nothing of when it yields or breaks. Our DFT code, VASP or ABINIT gives the forces and stresses, and our own scripts fit the constants to them. Outside our DFT code they also relax the atoms, and they correct VASP's stress for its cutoff."}, "notes": ["Our DFT code strained the relaxed crystal, in revPBE."], "values": {"bulk_modulus_in_GPa": 160, "shear_modulus_in_GPa": 78, "Young's_modulus_in_GPa": 202}, "structure": {"cell": {"a": 5.984}, "sites": [["Nb", "4a", 0, 0, 0], ["Fe", "4c", 0.25, 0.25, 0.25], ["Sb", "4b", 0.5, 0.5, 0.5]], "relaxed_in": "revPBE", "starting_structure": "a calculated one from the Materials Project"}, "notes_on_the_results": {"notes": ["Elastic constants in GPa (atoms relaxed under strains of about 1%): C₁₁ = 300, C₁₂ = 89.5, C₄₄ = 63.9.", "A polycrystal, by Hill's mean: bulk modulus 160 GPa, shear modulus 78.2 GPa, Young's modulus 202 GPa, Poisson's ratio 0.29."]}, "run_times": {"this_calculation": ["Our DFT code, revPBE relaxation in a fixed cell for the elastic constants, 2 runs (3 atoms, 1,024 k-points, 3 steps): 11 to 16 s each on 4 vCPUs."]}}